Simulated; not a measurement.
{"material": "amorphous Nb₅₈Si₄₂ oxide", "family": "optical oxide films and glasses", "design": {"base": "Nb", "second": "Si", "second_percent": 42, "third": null, "third_percent": 0, "fourth": null, "fourth_percent": 0}, "nominal_atomic_percent": {"Nb": 17.63, "O": 69.6, "Si": 12.77}, "method": "One cell of this glass, which learned potentials quenched from the melt and DFT then relaxed. One cell's values scatter about the glass's. Springs kept the hot anions from pairing. So fast a quench leaves more disorder than a real glass has, and the composition may really crystallise or unmix. VASP then calculated the cells in r²SCAN+rVV10 at one k-point, without spin. A cell counts as relaxed if no force is over 0.15 eV/Å. A learned potential proposes how the ions follow a strain or a field, and directions in which it slides are pinned. That can leave one cell's modulus a fifth too high. The moduli are Voigt's averages, an upper bound. Neighbours are counted within 1.32 times the cation's usual distance to its three nearest anions, and their means are over the cations. The mean bond length averages each kind of bond's median. The formation energy is from the elements' crystals and molecules, whose runs had their own cutoff and k-meshes, with no correction. The electrons' responses are plain r²SCAN's. The spectrum is of independent electrons on a finer mesh, with the empty bands raised by HSE06's shift. Tauc's line is fitted where α is 30,000 to 200,000 per cm, and no gap is given where it ends well below the cells' lowest transitions. The index is at 633 nm, from ε∞ in a finite field, with that spectrum's dispersion.", "check_against_measurements": {"summary": "Against measurements on dense films and bulk glasses of oxides and oxynitrides, this method's mean error, and its root-mean-square error in a change, were: density 1% low and 5% (45 cases); Young's modulus 18% low and 21% (29 cases); index 1% high and 3% (34 cases); dielectric constant κ 3% low and 37% (76 cases); Tauc gap 13% low and 23% (31 cases, and 1 with no value). Over amorphous materials of all sorts, they were 1% high and 2% for 50 bond lengths, and 1% high and 13% for 53 coordination numbers. No formation energy or thermal conductivity was compared.", "properties": {"density": {"bar": "met", "least_change_taken_as_resolved": "12%"}, "Young's modulus": {"bar": "missed, with an error in a change of 21% (23% among films), against a bar of 11% and 64% for predicting no change", "least_change_taken_as_resolved": "26%"}, "refractive index": {"bar": "missed, with an error in a change of 4.1% among films, against a bar of 3.5% and 19% for predicting no change", "least_change_taken_as_resolved": "7%"}, "dielectric constant κ": {"bar": "missed, with an error in a change of 37% (45% among films), against a bar of 15% and 90% for predicting no change", "least_change_taken_as_resolved": "57%"}, "Tauc gap": {"bar": "missed, with an error in a change of 23%, against a bar of 9% and 39% for predicting no change", "least_change_taken_as_resolved": "26%"}, "mean bond length": {"bar": "missed, with an error in a change of 2.7% among films, against a bar of 2% and 22% for predicting no change", "least_change_taken_as_resolved": "4%"}, "mean coordination number": {"bar": "missed, with an error in a change of 13% (15% among films), against a bar of 10% and 69% for predicting no change", "least_change_taken_as_resolved": "17%"}}}, "atoms_in_the_cell": {"Nb": 18, "O": 71, "Si": 13}, "density_g_per_cm3": 3.363, "youngs_modulus_gpa": 54.831, "mean_coordination": 4.742, "mean_bond_length_angstrom": 1.821, "formation_energy_ev_per_atom": -2.869, "static_dielectric_constant": 12.905, "refractive_index": 1.857, "tauc_gap_ev": 4.453, "bulk_modulus_gpa": 29.834, "shear_modulus_gpa": 22.967, "electronic_dielectric_constant": 3.31, "hse06_gap_between_levels_at_gamma_ev": 4.218, "failures": [], "structure_from_the_learned_potential": {"cubic_cell_side_angstrom": 11.724, "positions_angstrom": {"Nb": [[7.226, 7.363, 6.864], [2.408, 3.015, 2.105], [2.099, 6.535, 7.243], [8.597, 10.493, 6.929], [0.013, 11.536, 5.457], [3.822, 6.057, 0.061], [10.326, 11.621, 1.861], [7.546, 2.03, 0.761], [5.357, 10.398, 7.374], [5.856, 9.434, 4.337], [0.815, 3.328, 6.213], [3.962, 3.033, 11.065], [0.839, 11.179, 11.69], [9.296, 4.669, 5.36], [3.991, 2.024, 7.777], [7.351, 6.897, 10.995], [2.808, 9.005, 9.664], [2.821, 0.016, 3.121]], "O": [[3.626, 6.337, 4.144], [4.549, 9.785, 5.824], [1.247, 5.943, 11.487], [7.651, 8.491, 0.239], [3.697, 4.362, 1.022], [2.421, 10.466, 10.762], [11.024, 11.548, 3.515], [8.953, 7.612, 2.25], [8.855, 6.153, 6.261], [3.634, 7.622, 10.575], [6.901, 9.197, 2.753], [1.166, 6.044, 8.8], [2.136, 10.905, 1.682], [5.681, 6.263, 11.684], [1.632, 1.569, 2.926], [4.301, 8.735, 3.362], [2.502, 2.232, 6.798], [9.624, 5.474, 3.611], [11.212, 6.405, 1.689], [6.484, 5.634, 7.226], [9.078, 1.272, 1.748], [7.744, 3.901, 4.581], [10.881, 4.344, 0.016], [0.247, 9.629, 5.336], [2.525, 2.252, 0.293], [5.573, 4.679, 3.234], [1.002, 4.241, 1.848], [3.592, 1.795, 9.577], [0.041, 11.61, 9.999], [8.996, 10.258, 1.725], [7.499, 3.622, 1.864], [3.961, 6.157, 7.489], [7.481, 7.166, 9.274], [2.01, 4.793, 6.377], [3.709, 4.769, 10.303], [11.245, 4.347, 5.341], [11.719, 3.305, 7.876], [8.715, 8.656, 6.843], [4.887, 11.343, 3.51], [11.723, 0.875, 0.872], [3.101, 3.815, 3.691], [1.759, 8.153, 3.561], [9.287, 3.373, 6.865], [10.721, 6.412, 10.183], [5.628, 2.665, 11.599], [3.261, 7.01, 1.624], [4.022, 1.552, 2.35], [9.693, 4.059, 9.362], [4.886, 0.596, 7.06], [7.105, 11.073, 7.944], [6.227, 2.075, 3.617], [8.234, 2.059, 10.918], [0.231, 11.704, 7.361], [9.8, 10.671, 8.419], [8.567, 5.503, 11.296], [1.969, 11.379, 4.682], [4.972, 3.628, 7.978], [10.936, 7.731, 3.949], [4.723, 4.434, 5.628], [10.1, 1.488, 8.636], [11.346, 10.101, 0.704], [0.997, 7.193, 5.867], [0.994, 8.282, 10.198], [0.334, 1.719, 5.309], [7.043, 10.426, 5.447], [9.796, 11.445, 5.824], [6.499, 7.766, 5.176], [4.196, 10.116, 8.806], [6.389, 0.574, 1.439], [2.375, 8.333, 7.929], [6.087, 8.574, 7.648]], "Si": [[10.18, 6.786, 2.893], [10.117, 3.03, 8.196], [9.956, 5.023, 10.598], [5.495, 0.938, 2.727], [0.568, 8.203, 4.669], [10.928, 0.088, 8.637], [0.584, 6.744, 10.162], [8.139, 8.915, 1.761], [0.21, 5.233, 0.874], [6.784, 3.596, 3.326], [3.22, 7.579, 3.164], [5.024, 5.0, 7.101], [4.252, 4.852, 4.154]]}}, "structure_relaxed_by_dft": {"cubic_cell_side_angstrom": 11.615, "positions_angstrom": {"Nb": [[7.218, 7.221, 6.862], [2.308, 2.905, 2.125], [2.189, 6.501, 7.142], [8.557, 10.369, 7.181], [11.564, 11.404, 5.483], [3.672, 5.904, 0.021], [10.237, 0.029, 1.85], [7.414, 1.982, 0.702], [5.34, 10.23, 7.324], [5.889, 9.329, 4.36], [0.796, 3.343, 6.079], [3.791, 2.849, 10.932], [1.023, 11.516, 0.06], [9.234, 4.677, 5.156], [3.891, 1.933, 7.64], [7.191, 6.797, 10.955], [2.749, 8.962, 9.635], [2.84, 11.603, 3.286]], "O": [[3.587, 6.296, 4.243], [4.496, 9.589, 5.757], [1.271, 5.833, 11.304], [7.367, 8.431, 0.267], [3.542, 4.123, 0.968], [2.371, 10.447, 10.685], [10.816, 11.414, 3.547], [8.946, 7.686, 2.111], [8.866, 6.163, 6.091], [3.54, 7.53, 10.56], [7.038, 9.334, 2.831], [1.205, 5.967, 8.655], [2.204, 10.897, 1.766], [5.54, 6.041, 11.557], [1.617, 1.519, 3.102], [4.47, 8.537, 3.245], [2.484, 2.189, 6.559], [9.514, 5.46, 3.393], [11.104, 6.359, 1.492], [6.54, 5.451, 7.158], [8.892, 1.33, 1.807], [7.637, 3.973, 4.418], [10.784, 4.235, 11.486], [0.172, 9.504, 5.309], [2.409, 1.905, 0.339], [5.408, 4.625, 3.127], [0.911, 4.122, 1.783], [3.344, 1.7, 9.407], [0.171, 0.306, 9.997], [8.97, 10.266, 1.361], [7.336, 3.66, 1.686], [4.029, 6.044, 7.451], [7.345, 7.029, 9.226], [2.043, 4.738, 6.305], [3.561, 4.601, 10.179], [11.185, 4.353, 5.111], [11.586, 3.405, 7.747], [8.674, 8.534, 7.08], [4.917, 11.234, 3.576], [11.573, 1.178, 1.057], [2.951, 3.814, 3.679], [1.88, 8.224, 3.552], [9.197, 3.378, 6.648], [10.612, 6.348, 10.009], [5.486, 2.519, 11.362], [3.21, 6.772, 1.678], [3.972, 1.542, 2.437], [9.449, 4.082, 9.167], [4.825, 0.518, 6.96], [7.009, 10.91, 8.117], [6.262, 2.056, 3.489], [8.17, 1.972, 10.78], [0.277, 11.558, 7.382], [9.792, 10.619, 8.623], [8.492, 5.486, 11.247], [1.929, 11.234, 4.813], [4.93, 3.49, 7.936], [10.954, 7.622, 3.788], [4.729, 4.302, 5.57], [9.982, 1.539, 8.465], [11.44, 10.337, 0.676], [1.061, 7.115, 5.766], [0.955, 8.21, 10.069], [0.196, 1.687, 5.311], [6.955, 10.266, 5.657], [9.651, 11.297, 5.964], [6.542, 7.647, 5.145], [4.178, 9.996, 8.774], [6.257, 0.499, 1.356], [2.402, 8.267, 7.867], [5.974, 8.38, 7.583]], "Si": [[10.118, 6.774, 2.718], [9.98, 3.077, 8.016], [9.81, 4.985, 10.428], [5.46, 0.9, 2.692], [0.622, 8.139, 4.592], [10.897, 0.206, 8.657], [0.584, 6.663, 9.987], [8.088, 8.974, 1.654], [0.19, 5.123, 0.767], [6.685, 3.614, 3.176], [3.269, 7.483, 3.158], [5.054, 4.855, 7.05], [4.159, 4.785, 4.148]]}}, "run_times": ["melt and quench on the learned potential PET-MAD-S 1.6 (with VASP's single points, to correct its pressure), 6 runs (102 atoms): 7,527 to 8,203 s each on 4 vCPUs (AMD EPYC).", "r²SCAN+rVV10 relaxation in VASP, 6 runs (102 atoms): 371 to 1,900 s each on 16 vCPUs (AMD EPYC, Intel Xeon).", "r²SCAN response to a field in VASP, 4 runs (102 atoms): 1,791 to 3,682 s each on 16 vCPUs (AMD EPYC, Intel Xeon).", "r²SCAN response to a field in VASP (again, by damped steps, as the Born charges had missed their sum rule), 3 runs (102 atoms): 2,573 to 12,177 s each on 16 vCPUs (AMD EPYC, Intel Xeon).", "r²SCAN+rVV10 force constants in VASP, 4 runs (102 atoms): 518 to 797 s each on 16 vCPUs (AMD EPYC, Intel Xeon).", "r²SCAN+rVV10 elastic constants in VASP, 6 runs (102 atoms): 782 to 1,395 s each on 16 vCPUs (AMD EPYC, Intel Xeon).", "HSE06 levels in VASP, 4 runs (102 atoms): 200 to 416 s each on 16 vCPUs (AMD EPYC).", "r²SCAN optical spectrum in VASP, 4 runs (102 atoms): 744 to 1,481 s each on 16 vCPUs (AMD EPYC)."]}